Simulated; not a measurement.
{"formula": "Sc2IrIn8", "space_group": "P4/mmm", "property": "Bader charges", "method": {"name": "r²SCAN, with Bader's analysis of the density", "program": "our DFT code", "known_error": "In our tests on over 100 crystals, our DFT code's and VASP's mean charges of an element differed by 0.01 e in the median, and by about 0.3 e at most, in perchlorates, where our DFT code's match a calculation with all the electrons."}, "notes": ["Sites are numbered by element in the order of the structure's list, and are given only where an element's atoms differ by 0.05 e or more.", "A Bader charge is not an oxidation state: in a salt it's usually smaller, and in an alloy it also counts how the atoms share the space.", "Our own script averages the atoms' charges, and gives any maximum of the density on a bond between two like atoms of a non-metal or metalloid to those atoms.", "Electrons between the atoms, as in an electride, count as an atom's unless the density has a maximum there.", "The values leave out spin–orbit coupling."], "structure": {"cell": {"a": 4.553, "c": 11.797}, "sites": [["Sc", "2g", 0, 0, 0.311], ["Ir", "1a", 0, 0, 0], ["In", "2e", 0, 0.5, 0.5], ["In", "2h", 0.5, 0.5, 0.31], ["In", "4i", 0, 0.5, 0.1279]], "relaxed_in": "r²SCAN", "starting_structure": "a calculated one from the Alexandria database"}, "values": {"mean_charges_e": {"Sc": 1.39, "Ir": -1.36, "In": -0.18}, "charges_of_unlike_sites_e": {"In1": -0.46, "In2": -0.49, "In3": 0.12}, "mean_basin_volumes_Å3": {"Sc": 13.3, "Ir": 24.2, "In": 24.2}}, "ground_state": {"method": "r²SCAN", "program": "our DFT code", "energy_above_hull_meV_per_atom": 0, "magnetic_order": "none"}, "run_times": {"this_property": ["Our DFT code, r²SCAN single point with Bader charges (11 atoms, 384 k-points): 40 s on 4 vCPUs (AMD EPYC)."]}}